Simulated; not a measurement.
{"title": "GaCH₃(g) → GaCH₃*, on GaAs(001)-β2(2×4)", "sort": "adsorption of a growth species", "process": "epitaxy on GaAs from the vapour, or its doping, pretreatment or contamination", "equation": "GaCH₃(g) → GaCH₃*", "surface": "GaAs(001)-β2(2×4): two As dimers on top and one in a trench. It is clean. In the equation, * marks a group on the surface.", "molecules": ["monomethylgallium"], "series": [{"series": "adsorption of a growth species, as the face changes (reaction: GaCH₃(g) → GaCH₃*; crystal: GaAs; cover: none)", "what_changes": "the face", "here": "(001)-β2(2×4)"}, {"series": "adsorption of a growth species, as the reaction changes (crystal: GaAs; face: (001)-β2(2×4); cover: none)", "what_changes": "the reaction", "here": "GaCH₃(g) → GaCH₃*"}, {"series": "adsorption of a growth species, as the crystal changes (reaction: GaCH₃(g) → GaCH₃*; face: (001)-β2(2×4); cover: none)", "what_changes": "the crystal", "here": "GaAs"}], "method": {"slab": "The slab has 7 atomic layers, and was built at the bulk's r²SCAN+rVV10 lattice constants. Its lowest two layers are held, as is the underside's ending of H on three dangling bonds in four. The top's reconstruction and cover were chosen, and weren't tested against others. For this record DFT relaxed all but the 56 held atoms of the slab's 124 (Ga₄₄As₅₆H₂₄), in a periodic cell of 15.97 by 15.97 Å at 90° (2.55 nm²) that is 25 Å high.", "dft": "Plane-wave PAW DFT in our DFT code, with a cutoff of 510 eV (around which the plane waves fade out), the single k-point (0.25, 0.25), Gaussian smearing of 0.02 eV and a dipole correction. Each gas is one molecule in a box, at the same cutoff. Structures were converged on r²SCAN+rVV10's own forces, to 0.03 eV/Å unless a doubt says otherwise, by our optimiser, in which a learned potential only chooses the next point. Each energy is then a single point with a search for lower electronic states, magnetic ones included. The values in HSE06-D3(BJ), rev-vdW-DF2, RPBE and ωB97M-V are such single points on r²SCAN+rVV10's structures, and not those methods' own minima or saddles. RPBE has no dispersion term, so can put a state that dispersion binds, as it does a large adsorbed molecule, far too high.", "search": "Where a state's sites or forms were searched, that was done with the potential PET-MAD (PET-MAD-S 1.6, learned from r²SCAN without spin), with D3(BJ) added. DFT relaxed the lowest few, and its lowest is given, passing over any that were seen to have split or swapped atoms. A lower form may exist."}, "known_errors": ["This sort of step hasn't been checked against measurements. Where 17 of our saddles' energies from the gas were set against experiments, mostly for small molecules on silicon and metals, r²SCAN+rVV10 was off by 0.38 eV on average (70% of their mean size), and too low in 16. On the same structures the error was 0.30 eV (55%) in rev-vdW-DF2, 0.28 eV (51%) in RPBE.", "On our structures, mostly of non-metals, VASP's single points repeated 133 of r²SCAN+rVV10's barriers to 0.008 eV on average (1% of their mean size), and 159 reaction energies to 0.012 eV (1%). A finer k-mesh moved such values by under 0.01 eV on average (under 1%), and by 0.17 eV at most.", "Energies are electronic ones, extrapolated to no smearing, with no zero-point, thermal or entropy terms and no spin–orbit coupling. They hold for this slab and coverage, and the slab's size wasn't varied for this case."], "doubts": ["Some of these results are doubtful; see the notes after them."], "values": [{"quantity": "adsorption energy", "definition": "The energy with the molecule in the lowest place that was found, less that of the surface and the molecule apart, so it's negative where it binds. No path from the gas was calculated.", "eV": {"r²SCAN+rVV10": -2.76, "HSE06-D3(BJ)": -2.83, "rev-vdW-DF2": -2.18, "RPBE": -1.49, "ωB97M-V": -2.65}, "agreement": "The slab's 4 methods with dispersion agree on the sign, and span 0.65 eV, or 24% of r²SCAN+rVV10's value. RPBE, without dispersion, has the same sign as r²SCAN+rVV10."}], "states": {"about": "All of these are r²SCAN+rVV10's, unless a key names another method. An atom's number is its place in the cell, and a bonded neighbour is any atom within about 1.3 times the sum of the covalent radii, which at a saddle can be a mere contact. Bader's charges are left out where their basins were doubtful, and on a slab with covalent bonds between like atoms, where their signs can mislead. Löwdin's are on another scale, and are too positive by the electrons that their orbitals miss, as their mean shows. A slab's gap and edges are those of the whole thin slab at its k-points, surface states and underside included, so they aren't the material's own. Those points omit Γ, so they can overstate even the slab's gap, and serve only to compare states. Where a molecule has no bound empty level, its LUMO is a state of its box. The dipole is the whole cell's, and is positive where its positive end is on top.", "each": [{"state": "the surface", "formula": "Ga₄₄As₅₆H₂₄", "forms_relaxed_by_dft": 1, "loewdin_charges_e": {"mean of all atoms": 0.03}, "gap_eV": {"r²SCAN+rVV10": 1.58, "HSE06-D3(BJ)": 2.01}, "band_edges_from_the_vacuum_eV": {"r²SCAN+rVV10": {"highest_filled": -5.35, "lowest_empty": -3.77}, "HSE06-D3(BJ)": {"highest_filled": -5.57, "lowest_empty": -3.55}}, "dipole_e_Å": -0.85}, {"state": "GaCH₃ in the gas", "formula": "GaCH₃", "bonded_neighbours_Å": {"Ga1": "C2 2.02", "C2": "H5 1.10, H3 1.10, H4 1.10, Ga1 2.02"}, "loewdin_charges_e": {"Ga1": 0.39, "C2": -0.82, "mean of all atoms": 0.03}, "homo_lumo_gap_eV": {"r²SCAN+rVV10": 3.1, "HSE06-D3(BJ)": 3.63}}, {"state": "GaCH₃ on the surface", "formula": "Ga₄₅As₅₆CH₂₇", "forms_relaxed_by_dft": 8, "bonded_neighbours_Å": {"Ga125": "C126 1.98, As32 2.41, As28 2.41", "C126": "H127 1.09, H129 1.09, H128 1.10, Ga125 1.98"}, "loewdin_charges_e": {"Ga125": 0.44, "C126": -0.75, "mean of all atoms": 0.03}, "gap_eV": {"r²SCAN+rVV10": 1.52, "HSE06-D3(BJ)": 1.96}, "band_edges_from_the_vacuum_eV": {"r²SCAN+rVV10": {"highest_filled": -5.26, "lowest_empty": -3.74}, "HSE06-D3(BJ)": {"highest_filled": -5.48, "lowest_empty": -3.52}}, "dipole_e_Å": -0.75, "positions_Å": "As28 14.04 3.77 12.84; As32 14.11 8.23 12.85; Ga125 13.58 6.01 13.61; C126 12.43 6.06 15.21; H127 11.84 5.15 15.34; H128 13.08 6.15 16.08; H129 11.78 6.94 15.22"}]}, "notes_on_the_results": {"doubts": ["As DFT relaxed the state “GaCH₃ on the surface”, As24–As36 formed, and As24–As28 and As32–As36 parted."]}, "run_times": ["relaxations with the learned potential PET-MAD and D3(BJ) (129 atoms): 160 s on 8 vCPUs (Intel Xeon).", "r²SCAN+rVV10 relaxation in our DFT code, with the learned potential PET-MAD choosing the steps, 10 runs (124 to 129 atoms): 111 to 503 s each on 16 vCPUs (AMD EPYC).", "r²SCAN+rVV10 single point in our DFT code, with a search for lower electronic states, 10 runs (124 to 129 atoms): 181 to 689 s each on 16 vCPUs (AMD EPYC, Intel Xeon).", "rev-vdW-DF2 single point in our DFT code, with a search for lower electronic states, 2 runs (124 to 129 atoms): 123 to 178 s each on 16 vCPUs (AMD EPYC).", "RPBE single point in our DFT code, with a search for lower electronic states, 2 runs (124 to 129 atoms): 115 to 1,006 s each on 16 vCPUs (AMD EPYC, Intel Xeon).", "HSE06-D3(BJ) single point in our DFT code, with a search for lower electronic states (124 atoms): 35 s on one H200.", "ωB97M-V single point in our DFT code, with a search for lower electronic states (124 atoms): 103 s on one H200.", "r²SCAN+rVV10 relaxation of a molecule in our DFT code, with the learned potential PET-MAD choosing the steps (5 atoms): 16 s on 8 vCPUs (AMD EPYC).", "r²SCAN+rVV10 single point of a molecule in our DFT code, with a search for lower electronic states (5 atoms): 24 s on 8 vCPUs (AMD EPYC).", "rev-vdW-DF2 single point of a molecule in our DFT code, with a search for lower electronic states (5 atoms): 12 s on 8 vCPUs (AMD EPYC).", "RPBE single point of a molecule in our DFT code, with a search for lower electronic states (5 atoms): 10 s on 8 vCPUs (AMD EPYC).", "HSE06-D3(BJ) single point of a molecule in our DFT code, with a search for lower electronic states (5 atoms): 21 s on 8 vCPUs (AMD EPYC).", "ωB97M-V single point of a molecule in our DFT code, with a search for lower electronic states (5 atoms): 65 s on 8 vCPUs (AMD EPYC).", "a run of our DFT code that needed more memory, 2 runs (129 atoms): 388 to 3,068 s each on 16 vCPUs (AMD EPYC, Intel Xeon).", "HSE06-D3(BJ) single point in our DFT code, with a search for lower electronic states (129 atoms): 39 s on one H100.", "ωB97M-V single point in our DFT code, with a search for lower electronic states (129 atoms): 3,951 s on 32 vCPUs (AMD EPYC)."]}